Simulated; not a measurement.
{"series": "Ions by the loss of O from Rh(O)X, in the gas", "what_changes": "the ligand X", "about": "These values are gathered from the members' own records, and the series may have further members that aren't given here. A pair of members is compared in the methods that have both. The methods disagree on it if two put it in opposite orders, each by more than any stated margin, and it's otherwise too close to tell if one is within that margin. Signs are counted likewise. A percentage is null where the mean size is within the margin. Agreement between methods doesn't show that they're right.", "quantities": [{"quantity": "the threshold at 0 K of dissociative attachment, with the electron on what is lost, in eV", "methods_and_checks": ["A threshold is the least energy that an electron has to bring for the parts at rest, with no barrier or resonance calculated, and a negative one means that the step gives out energy. Single points in PySCF, in a triple-zeta basis with diffuse functions (quadruple zeta for CCSD(T)), on ωB97X-D3(BJ) structures, with a shared spin–orbit shift and, unless the value is vertical, zero-point energy. A member may never have been made. Each ion has the lowest form that any start reached. Other isomers weren't searched for, and may lie lower. Thresholds of attachment aren't checked against measurements."], "members": [{"member": "e⁻ + Rh(O)H → RhH + O⁻ (X = H)", "note": "ωB97M-V is 0.39 eV from CCSD(T) for this value, so the main value is unsure.", "ωB97M-V": 2.04, "PBE0-D3(BJ)": 2.24, "r²SCAN-D4": 2.67, "B2GP-PLYP-D3(BJ)": 2.6, "CCSD(T)": 2.43}, {"member": "e⁻ + RhOF → RhF + O⁻ (X = F)", "note": "ωB97M-V is 0.43 eV from CCSD(T) for this value, so the main value is unsure. In r²SCAN-D4, RhF slid away from the electronic state that it started in.", "ωB97M-V": 2.47, "PBE0-D3(BJ)": 2.75, "r²SCAN-D4": 3.04, "B2GP-PLYP-D3(BJ)": 2.96, "CCSD(T)": 2.9}, {"member": "e⁻ + RhOCl → RhCl + O⁻ (X = Cl)", "note": "ωB97M-V is 0.50 eV from CCSD(T) for this value, so the main value is unsure. CCSD(T) is unsure, since its triples move it by 0.63 eV for this value.", "ωB97M-V": 2.06, "PBE0-D3(BJ)": 2.36, "r²SCAN-D4": 2.83, "B2GP-PLYP-D3(BJ)": 2.67, "CCSD(T)": 2.56}, {"member": "e⁻ + RhOBr → RhBr + O⁻ (X = Br)", "note": "ωB97M-V is 0.50 eV from CCSD(T) for this value, so the main value is unsure. CCSD(T) is unsure, since its triples move it by 0.63 eV for this value.", "ωB97M-V": 2.02, "PBE0-D3(BJ)": 2.32, "r²SCAN-D4": 2.8, "B2GP-PLYP-D3(BJ)": 2.66, "CCSD(T)": 2.52}, {"member": "e⁻ + RhOI → RhI + O⁻ (X = I)", "note": "ωB97M-V is 0.52 eV from CCSD(T) for this value, so the main value is unsure. CCSD(T) is unsure, since its triples move it by 0.63 eV for this value.", "ωB97M-V": 1.95, "PBE0-D3(BJ)": 2.27, "r²SCAN-D4": 2.76, "B2GP-PLYP-D3(BJ)": 2.65, "CCSD(T)": 2.47}, {"member": "e⁻ + RhO(OH) → Rh(OH) + O⁻ (X = OH, hydroxo)", "note": "ωB97M-V is 0.55 eV from CCSD(T) for this value, so the main value is unsure.", "ωB97M-V": 2.39, "PBE0-D3(BJ)": 2.72, "r²SCAN-D4": 3.15, "B2GP-PLYP-D3(BJ)": 2.99, "CCSD(T)": 2.94}], "agreement": {"margin": 0.05, "all methods": {"on_each_member's_sign": {"agree": 6, "disagree": 0}, "on_each_pair's_order": {"agree": 8, "disagree": 2, "too_close_to_tell": 5}}, "PBE0-D3(BJ) against ωB97M-V": {"on_each_member's_sign": {"agree": 6, "disagree": 0}, "on_each_pair's_order": {"agree": 9, "disagree": 0, "too_close_to_tell": 6}, "mean_difference": 0.288, "mean_absolute_difference_as_percent_of_the_mean_size": 13.4, "mean_absolute_difference_in_changes_between_members_as_percent_of_their_mean_size": 20.6}, "r²SCAN-D4 against ωB97M-V": {"on_each_member's_sign": {"agree": 6, "disagree": 0}, "on_each_pair's_order": {"agree": 9, "disagree": 2, "too_close_to_tell": 4}, "mean_difference": 0.72, "mean_absolute_difference_as_percent_of_the_mean_size": 33.4, "mean_absolute_difference_in_changes_between_members_as_percent_of_their_mean_size": 44.5}, "B2GP-PLYP-D3(BJ) against ωB97M-V": {"on_each_member's_sign": {"agree": 6, "disagree": 0}, "on_each_pair's_order": {"agree": 8, "disagree": 0, "too_close_to_tell": 7}, "mean_difference": 0.6, "mean_absolute_difference_as_percent_of_the_mean_size": 27.8, "mean_absolute_difference_in_changes_between_members_as_percent_of_their_mean_size": 34.9}, "CCSD(T) against ωB97M-V": {"on_each_member's_sign": {"agree": 6, "disagree": 0}, "on_each_pair's_order": {"agree": 9, "disagree": 0, "too_close_to_tell": 6}, "mean_difference": 0.482, "mean_absolute_difference_as_percent_of_the_mean_size": 22.4, "mean_absolute_difference_in_changes_between_members_as_percent_of_their_mean_size": 28.7}}}, {"quantity": "the threshold at 0 K of dissociative ionisation, in eV", "methods_and_checks": ["A threshold is the least energy that an electron has to bring for the parts at rest, with no barrier or resonance calculated, and a negative one means that the step gives out energy. Single points in PySCF, in a triple-zeta basis with diffuse functions (quadruple zeta for CCSD(T)), on ωB97X-D3(BJ) structures, with a shared spin–orbit shift and, unless the value is vertical, zero-point energy. A member may never have been made. Each ion has the lowest form that any start reached. Other isomers weren't searched for, and may lie lower. The check that follows covers only the members that are marked as within it. On 16 measured thresholds of dissociative ionisation (of halomethanes, three hydrides and three carbonyls), ωB97M-V is off by a mean of 0.25 eV (2.1%), which passes the limit of 3% that was set beforehand, as do its trends."], "members": [{"member": "e⁻ + Rh(O)H → RhH⁺ + O + 2 e⁻ (X = H)", "note": "ωB97M-V is 0.44 eV from CCSD(T) for this value, so the main value is unsure. CCSD(T) is unsure, since its triples move it by 0.79 eV for this value.", "ωB97M-V": 11.77, "PBE0-D3(BJ)": 12.15, "r²SCAN-D4": 12.85, "B2GP-PLYP-D3(BJ)": 12.45, "CCSD(T)": 12.22}, {"member": "e⁻ + RhOF → RhF⁺ + O + 2 e⁻ (X = F)", "note": "CCSD(T) is unsure, since its triples move it by 0.66 eV for this value.", "ωB97M-V": 13.1, "PBE0-D3(BJ)": 13.18, "r²SCAN-D4": 13.54, "B2GP-PLYP-D3(BJ)": 13.5, "CCSD(T)": 13.4}, {"member": "e⁻ + RhOCl → RhCl⁺ + O + 2 e⁻ (X = Cl)", "note": "ωB97M-V is 0.36 eV from CCSD(T) for this value, so the main value is unsure. CCSD(T) is unsure, since its triples move it by 0.67 eV for this value.", "ωB97M-V": 12.55, "PBE0-D3(BJ)": 12.63, "r²SCAN-D4": 13.09, "B2GP-PLYP-D3(BJ)": 13.09, "CCSD(T)": 12.91}, {"member": "e⁻ + RhOBr → RhBr⁺ + O + 2 e⁻ (X = Br)", "note": "ωB97M-V is 0.37 eV from CCSD(T) for this value, so the main value is unsure. CCSD(T) is unsure, since its triples move it by 0.76 eV for this value.", "ωB97M-V": 12.26, "PBE0-D3(BJ)": 12.34, "r²SCAN-D4": 12.83, "B2GP-PLYP-D3(BJ)": 12.78, "CCSD(T)": 12.63}, {"member": "e⁻ + RhOI → RhI⁺ + O + 2 e⁻ (X = I)", "note": "ωB97M-V is 0.41 eV from CCSD(T) for this value, so the main value is unsure. CCSD(T) is unsure, since its triples move it by 0.82 eV for this value. Its own record has more doubts.", "ωB97M-V": 11.71, "PBE0-D3(BJ)": 11.86, "r²SCAN-D4": 12.37, "B2GP-PLYP-D3(BJ)": 12.32, "CCSD(T)": 12.12}, {"member": "e⁻ + RhO(OH) → Rh(OH)⁺ + O + 2 e⁻ (X = OH, hydroxo)", "note": "ωB97M-V is 0.43 eV from CCSD(T) for this value, so the main value is unsure. CCSD(T) is unsure, since its triples move it by 0.83 eV for this value. Its own record has more doubts.", "ωB97M-V": 12.28, "PBE0-D3(BJ)": 12.36, "r²SCAN-D4": 12.86, "B2GP-PLYP-D3(BJ)": 12.75, "CCSD(T)": 12.71}], "agreement": {"margin": 0.05, "all methods": {"on_each_member's_sign": {"agree": 6, "disagree": 0}, "on_each_pair's_order": {"agree": 12, "disagree": 0, "too_close_to_tell": 3}}, "PBE0-D3(BJ) against ωB97M-V": {"on_each_member's_sign": {"agree": 6, "disagree": 0}, "on_each_pair's_order": {"agree": 14, "disagree": 0, "too_close_to_tell": 1}, "mean_difference": 0.142, "mean_absolute_difference_as_percent_of_the_mean_size": 1.2, "mean_absolute_difference_in_changes_between_members_as_percent_of_their_mean_size": 18.4}, "r²SCAN-D4 against ωB97M-V": {"on_each_member's_sign": {"agree": 6, "disagree": 0}, "on_each_pair's_order": {"agree": 12, "disagree": 0, "too_close_to_tell": 3}, "mean_difference": 0.645, "mean_absolute_difference_as_percent_of_the_mean_size": 5.3, "mean_absolute_difference_in_changes_between_members_as_percent_of_their_mean_size": 38.3}, "B2GP-PLYP-D3(BJ) against ωB97M-V": {"on_each_member's_sign": {"agree": 6, "disagree": 0}, "on_each_pair's_order": {"agree": 14, "disagree": 0, "too_close_to_tell": 1}, "mean_difference": 0.537, "mean_absolute_difference_as_percent_of_the_mean_size": 4.4, "mean_absolute_difference_in_changes_between_members_as_percent_of_their_mean_size": 19.8}, "CCSD(T) against ωB97M-V": {"on_each_member's_sign": {"agree": 6, "disagree": 0}, "on_each_pair's_order": {"agree": 14, "disagree": 0, "too_close_to_tell": 1}, "mean_difference": 0.387, "mean_absolute_difference_as_percent_of_the_mean_size": 3.1, "mean_absolute_difference_in_changes_between_members_as_percent_of_their_mean_size": 10.7}}}, {"quantity": "the threshold at 0 K of dissociative attachment, with the electron on what remains, in eV", "methods_and_checks": ["A threshold is the least energy that an electron has to bring for the parts at rest, with no barrier or resonance calculated, and a negative one means that the step gives out energy. Single points in PySCF, in a triple-zeta basis with diffuse functions (quadruple zeta for CCSD(T)), on ωB97X-D3(BJ) structures, with a shared spin–orbit shift and, unless the value is vertical, zero-point energy. A member may never have been made. Each ion has the lowest form that any start reached. Other isomers weren't searched for, and may lie lower. Thresholds of attachment aren't checked against measurements."], "members": [{"member": "e⁻ + Rh(O)H → RhH⁻ + O (X = H)", "note": "In the reference determinant of CCSD(T), RhH⁻ is a mixture of spins (⟨S²⟩ is 1.13, against 0.75 for a pure doublet), which makes CCSD(T) and B2GP-PLYP-D3(BJ) less sure.", "ωB97M-V": 2.73, "PBE0-D3(BJ)": 2.81, "r²SCAN-D4": 3.25, "B2GP-PLYP-D3(BJ)": 3.36, "CCSD(T)": 2.88}, {"member": "e⁻ + RhOF → RhF⁻ + O (X = F)", "note": "The methods disagree on the spin of RhF⁻: the doublet is lower in ωB97M-V, by up to 0.05 eV. The relaxed RhF⁻ is taken as the quartet in every method. CCSD(T) is unsure, since its triples move it by 0.61 eV for this value. Its own record has more doubts.", "ωB97M-V": 2.85, "PBE0-D3(BJ)": 2.83, "r²SCAN-D4": 3.1, "B2GP-PLYP-D3(BJ)": 3.07, "CCSD(T)": 2.95}, {"member": "e⁻ + RhOCl → RhCl⁻ + O (X = Cl)", "note": "ωB97M-V is 0.36 eV from CCSD(T) for this value, so the main value is unsure. CCSD(T) is unsure, since its triples move it by 0.65 eV for this value. Its own record has more doubts.", "ωB97M-V": 2.02, "PBE0-D3(BJ)": 2.23, "r²SCAN-D4": 2.67, "B2GP-PLYP-D3(BJ)": 2.64, "CCSD(T)": 2.38}, {"member": "e⁻ + RhOBr → RhBr⁻ + O (X = Br)", "note": "ωB97M-V is 0.38 eV from CCSD(T) for this value, so the main value is unsure. CCSD(T) is unsure, since its triples move it by 0.64 eV for this value. Its own record has more doubts.", "ωB97M-V": 1.89, "PBE0-D3(BJ)": 2.14, "r²SCAN-D4": 2.61, "B2GP-PLYP-D3(BJ)": 2.37, "CCSD(T)": 2.27}, {"member": "e⁻ + RhOI → RhI⁻ + O (X = I)", "note": "ωB97M-V is 0.44 eV from CCSD(T) for this value, so the main value is unsure. In the reference determinant of CCSD(T), RhI⁻ is a mixture of spins (⟨S²⟩ is 1.34, against 0.75 for a pure doublet), which makes CCSD(T) less sure.", "ωB97M-V": 1.75, "PBE0-D3(BJ)": 2.06, "r²SCAN-D4": 2.58, "B2GP-PLYP-D3(BJ)": 2.35, "CCSD(T)": 2.19}, {"member": "e⁻ + RhO(OH) → Rh(OH)⁻ + O (X = OH, hydroxo)", "note": "The methods disagree on the spin of Rh(OH)⁻: the quartet is lower in B2GP-PLYP-D3(BJ), by up to 0.02 eV. The relaxed Rh(OH)⁻ is taken as the doublet in every method. CCSD(T) is unsure, since its triples move it by 0.64 eV for this value. Its own record has more doubts.", "ωB97M-V": 2.93, "PBE0-D3(BJ)": 3.09, "r²SCAN-D4": 3.51, "B2GP-PLYP-D3(BJ)": 3.41, "CCSD(T)": 3.22}], "agreement": {"margin": 0.05, "all methods": {"on_each_member's_sign": {"agree": 6, "disagree": 0}, "on_each_pair's_order": {"agree": 12, "disagree": 1, "too_close_to_tell": 2}}, "PBE0-D3(BJ) against ωB97M-V": {"on_each_member's_sign": {"agree": 6, "disagree": 0}, "on_each_pair's_order": {"agree": 14, "disagree": 0, "too_close_to_tell": 1}, "mean_difference": 0.165, "mean_absolute_difference_as_percent_of_the_mean_size": 7.3, "mean_absolute_difference_in_changes_between_members_as_percent_of_their_mean_size": 23.3}, "r²SCAN-D4 against ωB97M-V": {"on_each_member's_sign": {"agree": 6, "disagree": 0}, "on_each_pair's_order": {"agree": 13, "disagree": 1, "too_close_to_tell": 1}, "mean_difference": 0.592, "mean_absolute_difference_as_percent_of_the_mean_size": 25.1, "mean_absolute_difference_in_changes_between_members_as_percent_of_their_mean_size": 37.6}, "B2GP-PLYP-D3(BJ) against ωB97M-V": {"on_each_member's_sign": {"agree": 6, "disagree": 0}, "on_each_pair's_order": {"agree": 12, "disagree": 1, "too_close_to_tell": 2}, "mean_difference": 0.505, "mean_absolute_difference_as_percent_of_the_mean_size": 21.4, "mean_absolute_difference_in_changes_between_members_as_percent_of_their_mean_size": 27.3}, "CCSD(T) against ωB97M-V": {"on_each_member's_sign": {"agree": 6, "disagree": 0}, "on_each_pair's_order": {"agree": 15, "disagree": 0}, "mean_difference": 0.287, "mean_absolute_difference_as_percent_of_the_mean_size": 12.1, "mean_absolute_difference_in_changes_between_members_as_percent_of_their_mean_size": 25.9}}}]}